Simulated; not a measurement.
{"layers_of": "H", "formula": "H", "series": "Only the coverage changes.", "face": "θ-CuAl₂(001)", "about": "Part of a network of reactions for the thermal atomic layer deposition of CuAl2 on itself. The slab was cut from the crystal at rev-vdW-DF2's lattice (a = 6.044, c = 4.870 Å), and is 7.1 Å thick, with its lowest 55% of atoms held and Al outermost. In rev-vdW-DF2 it had the lowest surface energy of 29 endings of 9 low-index faces that aren't polar, each in its smallest cell, at chemical potentials midway between those of the film's equilibria with its two neighbouring solids. In rev-vdW-DF2's tests of this slab with Cl, CO and an adatom, a finer k-mesh than the energies' moved an energy of adsorption by up to 0.07 eV (5.8%), a wider cell (where the site was the same) by 0.02 eV (1.8%), and more held layers by 0.10 eV (8.0%), where the percentages are of those energies' mean size. The film is taken to be this form of the crystal, though it may grow in another, or be amorphous.", "method": "Plane-wave PAW DFT in our DFT code. rev-vdW-DF2 made the structures and vibrations, from starts that learned potentials proposed, and r²SCAN+rVV10, optB88-vdW and RPBE are single points on those structures. optB88-vdW is close kin to rev-vdW-DF2, so their agreement shows little. RPBE has no dispersion, so it binds large fragments too weakly, to the slab and to each other. A star marks what is adsorbed. Energies are electronic, with no zero-point energy unless they say so. PET-MAD ran with D3 dispersion. The slab is Al64Cu24, with its lowest 48 atoms held, in a cell of 1.46 nm² by 22.5 Å, with a dipole correction. Its k-mesh is 3×3 for structures and 3×3 for energies, which are extrapolated from a Gaussian smearing of 0.2 eV. Each energy had a search for lower electronic states. rev-vdW-DF2's also tested for a magnet, and the other methods have spin only where it found one. Each layer is the lowest that was found with every copy whole and touching the slab, and with no atom of the slab over about 1.8 Å from its site. It has to repeat with the cell, so an order that doesn't fit is missed. Copies may not come within bonding distance, of about 1.25 single bonds, except by metal, Si or B atoms, or as bare P. Nothing here tests a layer against breaking up, or against a compound of the film.", "known_errors": ["Against 9 binding energies of H, O and small molecules on Ru, Rh and Ir, derived from measurements, the mean absolute error was 0.33 eV (29% of the mean size) in rev-vdW-DF2, 0.49 (43%) in r²SCAN+rVV10, 0.33 (29%) in optB88-vdW and 0.29 (25%) in RPBE. In rev-vdW-DF2, all of them were too strong. RPBE's error is mostly that of NH₃ and two alkanes, which it binds too weakly or not at all. In rev-vdW-DF2, 7 differences between them of over 0.2 eV (0.61 on average) were 25% off, and 100% had the right sign. So rev-vdW-DF2 missed our pass mark (0.2 eV and 25%, with differences under 50% off and 85% right in sign). Trends between faces are barely tested. No measured case had a halogen, a precursor or a large ligand, or was on Mo or a compound.", "Against the 7 densest layers seen in vacuum on Ru and Rh, the mean absolute error was 0.10 of a layer (17% of the mean size) in rev-vdW-DF2, 0.14 (23%) in r²SCAN+rVV10, 0.10 (17%) in optB88-vdW and 0.08 (14%) in RPBE. Ours end where one more molecule binds by under 30 kT, partly at assumed temperatures, and Cl's and Br's were 56% and 31% too dense in rev-vdW-DF2, though slow sticking may limit the measured ones. Against 2 measured falls of binding with coverage on Ru, the mean absolute error was 0.18 eV (41% of the mean size) in rev-vdW-DF2, 0.15 (34%) in r²SCAN+rVV10, 0.18 (40%) in optB88-vdW and 0.07 (16%) in RPBE. So rev-vdW-DF2 met our pass mark (20% in the layers, and 0.2 eV and 50% in the falls). No measured case was of a large ligand, or on Mo or a compound.", "For 42 random fragments and faces, a search twice as long from another seed differed by 0.010 eV a copy on average over 216 counts (4% of their mean change with coverage), and 0.24 at worst, where no atom of the slab had moved by over 0.8 Å. Where one had, it was 0.037 eV a copy on average over 69 counts (11% of their mean change with coverage), and 0.23 at worst.", "In 54 random cases with no spin in the narrower cells, VASP's r²SCAN+rVV10 gave the changes in a copy's mean energy with coverage within 0.011 eV of this program's on average (2.4% of their mean size), and 0.05 eV at worst."], "search": "At each count the learned potential PET-MAD began 64 to 96 relaxations, of ordered and random arrangements and of changes to the lowest. Another learned potential also ranked the lowest, with short anneals. DFT relaxed up to 4 of each count, and a lower one may exist.", "reaction": "½ H2(g) → H*", "how_to_read": "A further copy's energy is the mean for those added since the row before. Structures have z from the clean slab's highest atom. Only the last listed copy vibrates, with everything else still, and it needn't be a typical one.", "clean_face_in_rev-vdW-DF2": {"sides_Å": [[12.09, 0.0], [0.0, 12.09]], "repeats_of_its_smallest_cell": 4, "work_function_eV": 4.06, "highest_atoms_Å": "Al 0.95 2.08 -2.29; Al 0.95 8.12 -2.29; Al 6.99 2.08 -2.29; Al 6.99 8.12 -2.29; Al 2.08 5.10 -2.29; Al 2.08 11.14 -2.29; Al 8.12 5.10 -2.29; Al 8.12 11.14 -2.29; Al 3.97 0.94 -2.29; Al 3.97 6.99 -2.29; Al 10.01 0.95 -2.29; Al 10.01 6.99 -2.29; Al 5.10 3.97 -2.29; Al 5.10 10.01 -2.29; Al 11.14 3.97 -2.29; Al 11.14 10.01 -2.29; Cu 3.02 3.02 -0.98; Cu 3.02 9.07 -0.98; Cu 9.07 3.02 -0.98; Cu 9.07 9.07 -0.98; Cu 0.00 0.00 -0.98; Cu 0.00 6.04 -0.98; Cu 6.05 0.00 -0.98; Cu 6.04 6.05 -0.98; Al 3.95 5.12 0.00; Al 3.95 11.16 0.00; Al 9.99 5.12 0.00; Al 9.99 11.16 0.00; Al 5.12 2.09 0.00; Al 5.12 8.14 0.00; Al 11.16 2.09 0.00; Al 11.16 8.14 0.00; Al 0.93 3.95 0.00; Al 0.92 9.99 0.00; Al 6.97 3.95 0.00; Al 6.97 9.99 0.00; Al 2.10 0.93 0.00; Al 2.10 6.97 0.00; Al 8.14 0.93 0.00; Al 8.14 6.97 0.00"}, "layers": [{"copies": 1, "per_nm²": 0.7, "each_further_copy_eV": {"rev-vdW-DF2": -0.09, "r²SCAN+rVV10": -0.07, "optB88-vdW": -0.14, "RPBE": -0.03, "range": "0.11 eV, of values near zero (0.07 eV without RPBE)", "signs": "too near zero to tell"}, "in_rev-vdW-DF2": {"copies_by_their_bonds": {"H to 1 Al": 1}, "bonds_to_the_slab_Å": {"H–Al": "1.61"}, "mean_bader_charge_e": -0.71, "work_function_eV": 4.22, "largest_move_of_a_slab_atom_Å": 0.49, "the_last_copy's_wavenumbers_cm-1": "400 407 1717", "structure_Å": "H 1.44 10.50 1.95"}}, {"copies": 4, "per_nm²": 2.7, "each_further_copy_eV": {"rev-vdW-DF2": -0.12, "r²SCAN+rVV10": -0.2, "optB88-vdW": -0.15, "RPBE": -0.01, "range": "0.19 eV, 158% of their mean size (0.08 eV without RPBE)", "signs": "too near zero to tell"}, "mean_of_all_copies_eV": {"rev-vdW-DF2": -0.11, "r²SCAN+rVV10": -0.17, "optB88-vdW": -0.14, "RPBE": -0.02}, "in_rev-vdW-DF2": {"copies_by_their_bonds": {"H to 2 Al": 2, "H to 1 Al": 2}, "bonds_to_the_slab_Å": {"H–Al": "1.61 to 1.83"}, "to_the_nearest_other_copy_Å": "2.40 to 2.44", "mean_bader_charge_e": -0.76, "work_function_eV": 4.36, "largest_move_of_a_slab_atom_Å": 0.6, "the_last_copy_is_bonded": "H to 1 Al", "the_last_copy's_wavenumbers_cm-1": "404 556 1748", "structure_Å": "H 12.13 2.89 0.94; H 1.57 4.48 2.00; H 9.00 6.11 0.99; H 10.55 4.53 1.91"}}, {"copies": 8, "per_nm²": 5.5, "each_further_copy_eV": {"rev-vdW-DF2": -0.1, "r²SCAN+rVV10": -0.19, "optB88-vdW": -0.11, "RPBE": 0.01, "range": "0.20 eV, 195% of their mean size (0.09 eV without RPBE)", "signs": "too near zero to tell"}, "mean_of_all_copies_eV": {"rev-vdW-DF2": -0.11, "r²SCAN+rVV10": -0.18, "optB88-vdW": -0.13, "RPBE": 0.0}, "in_rev-vdW-DF2": {"copies_by_their_bonds": {"H to 2 Al": 5, "H to 1 Al": 3}, "bonds_to_the_slab_Å": {"H–Al": "1.61 to 1.84"}, "to_the_nearest_other_copy_Å": "2.40 to 4.14", "mean_bader_charge_e": -0.79, "work_function_eV": 4.43, "largest_move_of_a_slab_atom_Å": 0.63, "the_last_copy_is_bonded": "H to 1 Al", "the_last_copy's_wavenumbers_cm-1": "393 508 1744", "structure_Å": "H 6.05 3.04 0.95; H 9.10 6.04 0.98; H 3.00 6.23 0.95; H 12.01 2.98 0.97; H 1.45 4.58 1.91; H 3.19 0.05 0.95; H 1.50 10.54 1.89; H 7.56 7.57 2.01"}}, {"copies": 12, "per_nm²": 8.2, "each_further_copy_eV": {"rev-vdW-DF2": -0.11, "r²SCAN+rVV10": -0.17, "optB88-vdW": -0.14, "RPBE": 0.0, "range": "0.17 eV, 162% of their mean size (0.06 eV without RPBE)", "signs": "too near zero to tell"}, "mean_of_all_copies_eV": {"rev-vdW-DF2": -0.11, "r²SCAN+rVV10": -0.18, "optB88-vdW": -0.13, "RPBE": 0.0}, "in_rev-vdW-DF2": {"copies_by_their_bonds": {"H to 2 Al": 7, "H to 1 Al": 5}, "bonds_to_the_slab_Å": {"H–Al": "1.60 to 1.84"}, "to_the_nearest_other_copy_Å": "2.40 to 2.46", "mean_bader_charge_e": -0.77, "work_function_eV": 4.71, "largest_move_of_a_slab_atom_Å": 0.63, "the_last_copy_is_bonded": "H to 1 Al", "the_last_copy's_wavenumbers_cm-1": "393 505 1754", "structure_Å": "H 3.06 6.19 0.92; H 6.01 2.97 0.96; H 7.57 4.54 1.88; H 1.58 4.52 1.91; H 6.15 8.98 0.93; H 9.12 6.19 0.95; H 2.98 0.06 0.96; H 0.07 2.86 0.95; H 4.55 10.58 1.90; H 10.66 4.53 1.89; H 9.07 12.11 0.95; H 10.58 10.57 2.00"}}, {"copies": 16, "per_nm²": 10.9, "each_further_copy_eV": {"rev-vdW-DF2": -0.1, "r²SCAN+rVV10": -0.09, "optB88-vdW": -0.14, "RPBE": 0.02, "range": "0.16 eV, of values near zero (0.05 eV without RPBE)", "signs": "too near zero to tell"}, "mean_of_all_copies_eV": {"rev-vdW-DF2": -0.11, "r²SCAN+rVV10": -0.16, "optB88-vdW": -0.14, "RPBE": 0.0}, "in_rev-vdW-DF2": {"copies_by_their_bonds": {"H to 2 Al": 8, "H to 1 Al": 8}, "bonds_to_the_slab_Å": {"H–Al": "1.60 to 1.78"}, "to_the_nearest_other_copy_Å": "2.43 to 2.44", "mean_bader_charge_e": -0.75, "work_function_eV": 5.16, "largest_move_of_a_slab_atom_Å": 0.5, "the_last_copy_is_bonded": "H to 1 Al", "the_last_copy's_wavenumbers_cm-1": "420 547 1776", "structure_Å": "H 6.10 2.86 0.93; H 6.10 8.91 0.93; H 1.61 4.51 1.87; H 4.62 4.55 1.88; H 9.13 0.16 0.93; H 3.08 6.20 0.93; H 10.67 4.55 1.88; H 7.65 4.51 1.87; H 9.13 6.20 0.93; H 3.08 0.16 0.93; H 1.61 10.55 1.87; H 12.14 8.91 0.93; H 10.67 10.59 1.88; H 12.14 2.86 0.93; H 7.65 10.55 1.88; H 4.62 10.59 1.88"}}, {"copies": 20, "per_nm²": 13.7, "mean_of_all_copies_eV": {"rev-vdW-DF2": -0.08, "r²SCAN+rVV10": -0.11, "optB88-vdW": -0.12, "RPBE": 0.04}, "in_rev-vdW-DF2": {"copies_by_their_bonds": {"H to 1 Al": 11, "H to 2 Al": 9}, "bonds_to_the_slab_Å": {"H–Al": "1.58 to 1.80"}, "to_the_nearest_other_copy_Å": "2.39 to 2.61", "copies_under_a_slab_atom": 1, "mean_bader_charge_e": -0.74, "work_function_eV": 5.45, "largest_move_of_a_slab_atom_Å": 1.33, "the_last_copy_is_bonded": "H to 1 Al", "the_last_copy's_wavenumbers_cm-1": "413 548 1783", "structure_Å": "H 6.19 9.01 0.91; H 8.95 -0.20 0.89; H 10.63 10.45 1.88; H 7.60 1.67 1.50; H 4.61 10.53 1.91; H 10.46 1.48 1.88; H 4.66 1.47 1.86; H 9.10 6.12 0.91; H 0.09 8.91 0.88; H 6.05 3.17 0.41; H 3.08 0.06 0.54; H 7.76 4.30 2.22; H 1.65 10.59 1.84; H 3.00 6.01 0.81; H 0.00 3.02 0.46; H 1.44 1.59 1.87; H 4.62 4.46 1.91; H 10.67 4.47 1.81; H 1.51 4.53 1.96; H 4.53 7.53 1.92"}}, {"copies": 24, "per_nm²": 16.4, "mean_of_all_copies_eV": {"rev-vdW-DF2": -0.07, "r²SCAN+rVV10": -0.1, "optB88-vdW": -0.12, "RPBE": 0.05}, "in_rev-vdW-DF2": {"copies_by_their_bonds": {"H to 2 Al": 12, "H to 1 Al": 11, "H to 1 Al and 1 Cu": 1}, "bonds_to_the_slab_Å": {"H–Al": "1.58 to 1.84", "H–Cu": "1.57"}, "to_the_nearest_other_copy_Å": "2.32 to 2.69", "copies_under_a_slab_atom": 2, "mean_bader_charge_e": -0.74, "work_function_eV": 5.3, "largest_move_of_a_slab_atom_Å": 1.41, "the_last_copy_is_bonded": "H to 1 Al and 1 Cu", "the_last_copy's_wavenumbers_cm-1": "416 938 1602", "structure_Å": "H 9.26 6.24 0.84; H -0.07 8.99 0.90; H 7.51 7.60 1.78; H 10.80 4.56 1.51; H 10.38 10.40 2.19; H 1.62 7.51 1.78; H 7.64 4.61 1.76; H 1.33 4.69 2.21; H 7.77 10.56 1.51; H 1.40 10.78 1.55; H 12.32 2.95 0.46; H 5.97 9.10 0.90; H 3.00 5.74 0.48; H 9.25 0.05 0.44; H 4.53 7.33 1.51; H 10.59 1.59 1.84; H 5.95 3.01 0.65; H 2.95 0.23 0.47; H 7.51 1.43 1.84; H 4.75 4.73 2.27; H 4.33 10.58 1.85; H 1.32 1.30 2.34; H 4.57 1.29 2.00; H 3.31 2.90 0.48"}}, {"copies": 28, "per_nm²": 19.2, "mean_of_all_copies_eV": {"rev-vdW-DF2": -0.06, "r²SCAN+rVV10": -0.07, "optB88-vdW": -0.1, "RPBE": 0.08}, "in_rev-vdW-DF2": {"copies_by_their_bonds": {"H to 1 Al": 16, "H to 2 Al": 12}, "bonds_to_the_slab_Å": {"H–Al": "1.59 to 1.75"}, "to_the_nearest_other_copy_Å": "2.29 to 2.55", "copies_under_a_slab_atom": 4, "mean_bader_charge_e": -0.74, "work_function_eV": 5.97, "largest_move_of_a_slab_atom_Å": 0.61, "the_last_copy_is_bonded": "H to 2 Al", "the_last_copy's_wavenumbers_cm-1": "559 599 1862", "structure_Å": "H 9.09 0.02 0.53; H 7.62 10.64 1.91; H 7.45 1.58 1.90; H 10.64 10.47 1.90; H 10.54 1.48 1.92; H 12.11 9.05 0.48; H 6.04 9.06 0.46; H 12.09 3.02 0.39; H 6.03 3.04 0.48; H 2.99 12.11 -1.90; H 9.09 6.02 -1.90; H 7.51 7.63 1.88; H 4.60 10.53 1.88; H 10.64 4.45 1.93; H 1.42 1.58 1.93; H 4.47 1.40 1.94; H 10.47 7.50 1.94; H 1.59 10.66 1.94; H 7.64 4.61 1.94; H 9.07 6.04 0.42; H 3.02 0.00 0.42; H 4.61 4.49 1.91; H 1.47 7.63 1.91; H 4.45 7.47 1.95; H 1.57 4.60 1.95; H 3.02 6.05 -1.85; H 3.01 6.03 0.44; H 0.02 3.04 -1.91"}}, {"copies": 32, "per_nm²": 21.9, "each_further_copy_eV": {"rev-vdW-DF2": -0.07, "r²SCAN+rVV10": -0.07, "optB88-vdW": -0.13, "RPBE": 0.17, "range": "0.30 eV, 273% of their mean size (0.06 eV without RPBE)", "signs": "differ, but only by RPBE's"}, "mean_of_all_copies_eV": {"rev-vdW-DF2": -0.06, "r²SCAN+rVV10": -0.07, "optB88-vdW": -0.11, "RPBE": 0.09}, "in_rev-vdW-DF2": {"copies_by_their_bonds": {"H to 1 Al": 16, "H to 2 Al": 16}, "bonds_to_the_slab_Å": {"H–Al": "1.59 to 1.73"}, "to_the_nearest_other_copy_Å": "2.44 to 2.52", "copies_under_a_slab_atom": 8, "mean_bader_charge_e": -0.75, "work_function_eV": 5.85, "largest_move_of_a_slab_atom_Å": 0.64, "the_last_copy_is_bonded": "H to 2 Al", "the_last_copy's_wavenumbers_cm-1": "556 622 1704", "structure_Å": "H 7.48 7.63 1.99; H 10.65 10.50 1.99; H 1.44 7.63 1.99; H 7.63 4.61 1.99; H 1.59 4.61 1.99; H 7.63 10.65 1.99; H 1.59 10.66 1.99; H 9.07 6.04 -1.95; H 12.09 9.07 -1.95; H 12.09 3.02 0.49; H 6.05 9.06 0.49; H 3.02 6.05 0.49; H 9.07 0.00 0.49; H 10.50 1.43 1.99; H 4.46 7.48 1.99; H 12.09 3.02 -1.95; H 6.04 9.07 -1.95; H 3.02 6.04 -1.95; H 9.07 12.09 -1.95; H 6.05 3.02 0.49; H 3.02 0.00 0.49; H 7.48 1.59 1.99; H 4.61 4.46 1.99; H 1.44 1.59 1.99; H 4.61 10.50 1.99; H 6.04 3.02 -1.95; H 3.02 12.09 -1.95; H 4.46 1.44 1.99; H 9.07 6.05 0.49; H 10.66 4.46 1.99; H 10.50 7.48 1.99; H 12.09 9.06 0.49"}}, {"copies": 35, "per_nm²": 24.0, "mean_of_all_copies_eV": {"rev-vdW-DF2": -0.03, "r²SCAN+rVV10": -0.06, "optB88-vdW": -0.07, "RPBE": 0.13}, "in_rev-vdW-DF2": {"copies_by_their_bonds": {"H to 2 Al": 19, "H to 1 Al": 13, "H to 1 Al and 1 Cu": 3}, "bonds_to_the_slab_Å": {"H–Al": "1.58 to 1.92", "H–Cu": "1.60 to 1.61"}, "to_the_nearest_other_copy_Å": "2.24 to 2.64", "copies_under_a_slab_atom": 11, "mean_bader_charge_e": -0.75, "work_function_eV": 5.38, "largest_move_of_a_slab_atom_Å": 1.43, "the_last_copy_is_bonded": "H to 1 Al and 1 Cu", "the_last_copy's_wavenumbers_cm-1": "470 753 1411", "structure_Å": "H 7.65 7.77 1.63; H 10.86 10.60 1.62; H 1.65 7.60 1.99; H 7.55 4.69 1.93; H 1.61 4.49 2.02; H 7.85 10.38 2.34; H 1.41 10.69 2.21; H 9.09 6.02 -1.77; H 12.26 9.14 -1.77; H 11.99 3.09 0.49; H 6.09 9.26 0.67; H 2.98 5.89 0.48; H 8.95 0.04 0.70; H 10.54 1.40 1.96; H 4.63 7.24 1.66; H 12.07 3.07 -1.87; H 6.13 9.24 -1.70; H 3.07 5.88 -1.79; H 8.97 12.06 -1.76; H 5.98 3.04 0.53; H 2.92 -0.05 0.53; H 7.34 1.52 1.98; H 4.65 4.59 2.21; H 1.34 1.56 1.93; H 4.46 10.47 1.99; H 5.98 3.07 -1.83; H 2.99 11.97 -1.84; H 4.30 1.55 1.96; H 9.24 6.04 0.69; H 10.61 4.44 2.05; H 10.54 7.71 1.98; H 12.25 9.01 0.47; H 2.10 10.09 -0.31; H 4.04 3.92 -0.33; H 7.08 11.15 -0.34"}}], "denser_layers": "The search stopped at our limit of 24 copies a nm². The last rows may lie past any real saturation.", "whether_the_methods_agree_on_further_copies": {"margin_eV": 0.05, "on_each_member's_sign": {"agree": 0, "disagree": 1, "too_close_to_tell": 5}, "on_each_pair's_order": {"agree": 0, "disagree": 0, "too_close_to_tell": 15}}, "doubts": ["Some of these results are doubtful; see the notes after them."], "notes_on_the_results": {"doubts": ["With 20, 24, 35 in the cell, atoms of the slab move by up to 1.4 Å, which the listed structures don't show. So those energies include a lifting of atoms or a rebuilding of the face, which wasn't searched for itself. They can lie several eV a cell above the lowest, so no further copy's energy is listed between such a row and the next."]}, "run_times": ["a search for a fragment's layers with the learned potential PET-MAD (123 atoms): 1,637 s on 16 vCPUs (AMD EPYC).", "anneals by molecular dynamics, and relaxations with a learned potential, and not DFT, 10 runs (89 to 123 atoms): 85 to 185 s each on one shared H100.", "relaxations with a learned potential, and not DFT, 10 runs (89 to 123 atoms): 1 to 2 s each on one shared H100.", "rev-vdW-DF2 relaxation of a slab in our DFT code, 40 runs (88 to 123 atoms): 45 to 245 s each on 16 vCPUs (AMD EPYC, Intel Xeon).", "rev-vdW-DF2 single point on a slab in our DFT code, with a search for lower electronic states, 12 runs (88 to 123 atoms): 23 to 225 s each on 16 vCPUs (AMD EPYC).", "r²SCAN+rVV10 single point on a slab in our DFT code, with a search for lower electronic states, 11 runs (88 to 123 atoms): 91 to 120 s each on 16 vCPUs (AMD EPYC).", "optB88-vdW single point on a slab in our DFT code, with a search for lower electronic states, 11 runs (88 to 123 atoms): 28 to 53 s each on 16 vCPUs (AMD EPYC).", "RPBE single point on a slab in our DFT code, with a search for lower electronic states, 11 runs (88 to 123 atoms): 25 to 35 s each on 16 vCPUs (AMD EPYC).", "rev-vdW-DF2 force constants of an adsorbate by finite differences in our DFT code, 10 runs (89 to 123 atoms): 83 to 170 s each on 16 vCPUs (AMD EPYC)."]}